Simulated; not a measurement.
{"formula": "Sb2O5", "space_group": "C2/c", "property": "relaxed structure and ground state", "method": {"name": "PBE", "program": "VASP 6.6.1", "in_general": "The crystal is relaxed with density functional theory in VASP, a plane-wave PAW code, using PBE, a GGA functional, with spin. DFT starts from a learned potential's guess (PET-MAD or PET-OMat) where that lies near the starting structure, and from the starting structure too where the guess goes far. A few collinear magnetic orders are tried wherever a moment survives, and the relaxation keeps the starting symmetry unless such an order lowers it. All this is at 0 K, for perfectly ordered crystals, without zero-point energy, spin–orbit coupling, a Hubbard U or long-range dispersion forces. VASP gives the energies, forces and stresses, and our own optimiser moves the atoms and the cell, with the stress corrected for the finite cutoff.", "caveats": ["This is the usual monoclinic Sb₂O₅. An early report has it as cubic."]}, "structure": {"cell": {"a": 12.885, "b": 4.903, "c": 5.522, "beta": 103.52}, "sites": [["Sb", "8f", 0.1381, 0.2381, 0.2831], ["O", "4e", 0, 0.4181, 0.25], ["O", "8f", 0.1018, 0.0874, 0.9511], ["O", "8f", 0.2023, 0.4203, 0.6234]], "relaxed_in": "PBE", "starting_structure": "a measured one from the Crystallography Open Database", "before_relaxation": {"space_group": "C2/c", "cell": {"a": 12.646, "b": 4.782, "c": 5.425, "beta": 103.91}, "sites": [["Sb", "8f", 0.1378, 0.2409, 0.2798], ["O", "4e", 0, 0.4194, 0.25], ["O", "8f", 0.1029, 0.0853, 0.949], ["O", "8f", 0.2029, 0.4201, 0.6248]]}}, "values": {"volume_Å3_per_atom": 12.12, "density_g_per_cm3": 6.33, "formation_energy_eV_per_atom": -1.175, "band_gap_eV": 0.52, "least_direct_gap_eV": 0.59, "magnetic_order": "none"}, "measured": ["Measured at an unlisted temperature: a = 12.646 Å, b = 4.782 Å, c = 5.425 Å and β = 103.91° (Jansen, Acta Crystallographica B, 1979; COD 9011205). The relaxed volume is 6.5% larger. In the measured cell, the relaxed fractional coordinates put every atom within 0.03 Å of its measured place."], "notes_on_the_results": {"notes": ["Relaxed Sb₂O₅: space group C2/c, 14 atoms in the primitive cell, 12.12 Å³ per atom, 6.33 g/cm³", "Neighbours: Sb has 6 O at 1.93 to 2.15 Å [SbO₆ octahedron, uneven bonds, angles 77 to 96°]. O1 has 2 Sb at 1.96 Å (126° apart). O2 has 2 Sb at 1.93 and 1.96 Å (137° apart). O3 has 3 Sb (1 at 2.07 and 2 at 2.15 Å). The shortest Sb–Sb distance is 3.29 Å.", "Formation energy: −1.175 eV per atom, from rhombohedral Sb (space group R-3m) and O₂ molecules.", "Magnetism: no moments survive from a start with parallel spins.", "Band gap (PBE): 0.52 eV, indirect, from a point near k = (0.28, 0, −0.16) to Γ. At their nearest, the two edges' k-points lie 0.20 Å⁻¹ apart. The least direct gap is 0.59 eV, at Γ. Here k is in the reciprocal axes of the conventional cell."]}, "run_times": {"this_calculation": ["VASP, PBE single point, 2 runs (14 atoms): 37 s (36 k-points, spin-polarised, light settings) and 56 s (120 k-points) on 16 vCPUs (Intel Xeon).", "The learned potential PET-OMat, finite-difference Hessian to precondition DFT's relaxation (14 atoms): 13 s on 4 vCPUs (AMD EPYC).", "VASP, PBE relaxation (14 atoms, 60 k-points, 3 steps): 86 s on 16 vCPUs (Intel Xeon).", "VASP, PBE single point with band energies (14 atoms, 120 k-points, bands at 291 k-points): 7.3 min on 16 vCPUs (Intel Xeon).", "Together these used 2.8 vCPU-hours."]}}